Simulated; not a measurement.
{"formula": "PrPdSi", "space_group": "P2_1/c", "property": "plasma frequency and Fermi velocity", "method": {"name": "r²SCAN", "program": "Our DFT code and BoltzTraP2 26.3.1", "known_error": "In our tests on 28 metals, its plasma frequencies missed the measured ones by 13% in the median and were mostly too high, most of all in the magnets Fe and FeSn, at 1.7 and 2.6 times the measured."}, "notes": ["BoltzTraP2 interpolated the bands from 2286 irreducible k-points. The sums over the Fermi surface are at 300 K, without spin–orbit coupling. The plasma frequency is Drude's, unscreened. All electrons are taken to have one mean free path λ, which isn't calculated. Correlations that make electrons heavier are left out.", "The remaining notes are on the crystal's structure and ground state.", "Pr is calculated as trivalent, with its 4f electrons held in the core, so their moment and levels are left out. Its PAW file is pslibrary's, regenerated with an added f projector that was set by agreement with VASP."], "structure": {"cell": {"a": 10.889, "b": 5.893, "c": 7.888, "beta": 92.02}, "sites": [["Pr", "4e", 0.1297, 0.1325, 0.3268], ["Pr", "4e", 0.358, 0.6353, 0.4668], ["Pd", "4e", 0.1691, 0.6092, 0.1791], ["Pd", "4e", 0.4475, 0.1006, 0.3383], ["Si", "4e", 0.0776, 0.632, 0.4659], ["Si", "4e", 0.3577, 0.1413, 0.6264]], "relaxed_in": "r²SCAN", "starting_structure": "a calculated one from the Materials Project"}, "values": {"plasma_frequency_eV": 1.68, "rms_fermi_velocity_1e5_m_per_s": 2.39, "resistivity_times_mean_free_path_1e-16_ohm_m2": 45.0, "lowest_plasma_frequency_eV": 1.18, "highest_plasma_frequency_eV": 1.99, "resistivity_times_mean_free_path_along_best_axis_1e-16_ohm_m2": 31.6, "resistivity_times_mean_free_path_along_worst_axis_1e-16_ohm_m2": 78.8}, "ground_state": {"method": "r²SCAN", "program": "our DFT code", "energy_above_hull_meV_per_atom": 0, "magnetic_order_without_4f_moments": "none"}, "notes_on_the_results": {"notes": ["The plasma frequency is 1.99 eV along b, 1.76 at 6° from c and 1.18 at 6° from the normal to the bc plane, with a root mean square of 1.68. On their own k-mesh, these sums have 0.40 states per eV and atom at the Fermi level.", "The resistivity times λ is 31.6 × 10⁻¹⁶ Ω m² along b, 44.8 at 5° from c and 78.8 at 5° from the normal to the bc plane, with a harmonic mean of 45.0."]}, "run_times": {"this_property": ["Our DFT code, r²SCAN single point with band energies, 13 runs (24 atoms, 96 k-points): from 28 s (bands at 50 k-points) to 1.8 min (bands at 571 k-points) on 16 vCPUs (AMD EPYC), summing to 16 min.", "BoltzTraP2, band interpolation and Boltzmann transport, 5 runs (24 atoms, 10 bands): from 3 s (50 irreducible k-points) to 24 s (2,286 irreducible k-points) on 4 vCPUs (AMD EPYC), summing to 42 s.", "Together these used 4.3 vCPU-hours."]}}